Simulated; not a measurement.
{"formula": "AgCrS2", "space_group": "R-3m", "property": "Bader charges", "method": {"name": "r²SCAN, with Bader's analysis of the density", "program": "our DFT code", "known_error": "In our tests on over 100 crystals, our DFT code's and VASP's mean charges of an element differed by 0.01 e in the median, and by about 0.3 e at most, in perchlorates, where our DFT code's match a calculation with all the electrons."}, "notes": ["A Bader charge is not an oxidation state: in a salt it's usually smaller, and in an alloy it also counts how the atoms share the space.", "Our own script averages the atoms' charges, and gives any maximum of the density on a bond between two like atoms of a non-metal or metalloid to those atoms.", "The remaining notes are on the crystal's structure and ground state.", "r²SCAN can choose the wrong magnetic order, or give one to a crystal that really has none."], "caution": "The crystal's structure or ground state is in some doubt; see the notes after the results.", "structure": {"cell": {"a": 3.528, "c": 21.802}, "sites": [["Ag", "3a", 0, 0, 0], ["Cr", "3b", 0, 0, 0.5], ["S", "6c", 0, 0, 0.1083]], "relaxed_in": "r²SCAN", "starting_structure": "a calculated one from the Alexandria database"}, "values": {"mean_charges_e": {"Ag": 0.35, "Cr": 1.42, "S": -0.88}, "mean_basin_volumes_Å3": {"Ag": 24.4, "Cr": 9.5, "S": 22.2}}, "ground_state": {"method": "r²SCAN", "program": "our DFT code", "energy_above_hull_meV_per_atom": 0, "magnetic_order": "antiferromagnetic"}, "notes_on_the_results": {"notes": ["The remaining notes are on the crystal's structure and ground state.", "Without a U, the gap in r²SCAN of a compound with moments on an open d shell can be several times too narrow."]}, "run_times": {"this_property": ["Our DFT code, r²SCAN single point with Bader charges (8 atoms, 800 k-points, spin-polarised): 27 s on 16 vCPUs (AMD EPYC)."]}}